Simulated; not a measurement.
{"formula": "BeZnGe2As4", "space_group": "I-4", "property": "point defect", "of": {"defect": "Be on Zn's site"}, "method": {"name": "HSE06 supercell at one k-point, with the atoms held where r²SCAN left them after a search in PBEsol, and corrected for its size", "program": "VASP 6.6.1, with our DFT code for the band gap and the permittivities, and pydefect 0.10.1 for the correction"}, "notes": ["Charges from +2 to −2 were calculated, in a supercell of 48 atoms whose images lie 10.3 Å apart. There, at one mean-value k-point, away from Γ, VASP relaxed 14 defect structures with PBEsol, and then, with r²SCAN, the best at each charge that the defect held. A relaxation stops, often at its first step in the second functional, once it is predicted to gain under 4 meV more in the first or 8 meV in the second, and that gain is counted. One that runs out of steps may have up to 50 meV left. The size correction (after Kumagai and Oba) uses a static permittivity of 13.4 to 13.7 by axis.", "VASP then ran HSE06 on one of the defect's structures and on the perfect cell, with the atoms held. Those are the states that were stable in r²SCAN or might become so, and the hybrid hasn't tested any other charge. The valence-band top is the perfect cell's highest level, moved by r²SCAN's step from its k-point to the true top, and the gap of 1.3 eV is HSE06's by our DFT code.", "An electron that might trap itself beside it wasn't sought. Only the nearest neighbours are listed, so longer bonds may be left out."], "structure": {"cell": {"a": 5.53, "c": 11.049}, "sites": [["Be", "2a", 0, 0, 0], ["Zn", "2c", 0, 0.5, 0.25], ["Ge", "2b", 0, 0, 0.5], ["Ge", "2d", 0, 0.5, 0.75], ["As", "8g", 0.2363, 0.2369, 0.12]], "relaxed_in": "r²SCAN", "starting_structure": "a calculated one from the Open Quantum Materials Database"}, "values": {"host_band_gap_eV": 1.3, "stable_charges": [0], "transition_levels": []}, "ground_state": {"method": "r²SCAN", "program": "our DFT code", "energy_above_hull_meV_per_atom": 9, "magnetic_order": "none"}, "notes_on_the_results": {"notes": ["The defect is neutral at every Fermi level, with no level found in the gap. No positive state was found to be stable in the gap. No negative state was found to be stable in the gap.", "Counting from the valence-band top, the study from r²SCAN's energies, in the same gap, has no level in the gap.", "At a charge of 0, it has 4 As at 2.28 Å, where Zn had 4 As at 2.43 Å.", "The remaining notes are on the crystal's structure and ground state.", "At its size, the gap in r²SCAN is typically 20 to 40% too narrow, by our tests, and can be under half the real one."], "on_the_method": {"known_error": "This sort of defect wasn't checked systematically, but donors' levels deeper than 0.1 eV were 0.3 eV from measured ones on average, and anion vacancies' 0.5 eV."}}, "run_times": {"this_property": ["Our DFT code, r²SCAN single point (8 atoms, 4×4×4 k-mesh): 8 s on 4 vCPUs (AMD EPYC).", "Our DFT code, HSE06 single point with band energies (8 atoms, 5×5×5 k-mesh, bands at 3 k-points): 98 s on 16 vCPUs (AMD EPYC).", "Our DFT code, r²SCAN single point with band energies (8 atoms, 128 k-points, bands at 4 k-points): 11 s on 4 vCPUs (AMD EPYC).", "Our DFT code, r²SCAN DFPT Γ-point phonons, permittivity and Born charges with their ground state (8 atoms, 128 k-points, 432-point k-mesh for the density and further k-points of its own for the field's response): 2.1 min on 16 vCPUs (AMD EPYC).", "pydefect, finite-size charge corrections, 11 runs: 2 to 3 s each on 4 vCPUs (AMD EPYC), summing to 26 s.", "Its runs, timed or not, include those on the perfect crystal, and the semilocal search for the defect's structures."]}}